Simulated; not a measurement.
{"formula": "CrRu6Ir2", "space_group": "C2/m", "property": "band gap", "method": {"name": "HSE06, without phonons or spin–orbit coupling", "program": "dft", "known_error": "In our tests HSE06 closed several narrow gaps, of up to 0.3 eV, and an optical one of 0.75 eV. A zero can also be false where the real crystal has a lower symmetry."}, "notes": ["The remaining notes are on the crystal's structure and ground state.", "r²SCAN puts the magnetic metals Cr, Fe and Co too low in energy beside many of their compounds, so one that has been made can seem unstable, most of all where that element is among its competing phases.", "r²SCAN can give a metal moments that are too large, or that the real one lacks, and can choose the wrong order."], "values": {"band_gap_eV": 0.0}, "structure": {"cell": {"a": 14.081, "b": 2.702, "c": 6.632, "beta": 103.51}, "sites": [["Cr", "2a", 0, 0, 0], ["Ru", "4i", 0.0739, 0, 0.6669], ["Ru", "4i", 0.2598, 0, 0.3355], ["Ru", "4i", 0.3293, 0, -0.0014], ["Ir", "4i", 0.4083, 0, 0.6672]], "relaxed_in": "r²SCAN", "starting_structure": "a calculated one from the Alexandria database"}, "ground_state": {"method": "r²SCAN", "program": "dft", "energy_above_hull_meV_per_atom": 62, "band_gap_eV": 0.0, "band_gap_with_spin_orbit_eV": 0.0, "magnetic_order": "antiferromagnetic"}, "run_times": {"this_property": ["HSE06 single point with band energies (18 atoms, 75 k-points, bands at 19 k-points, spin-polarised): 2.1 min on 16 vCPUs (AMD EPYC).", "HSE06 single point (18 atoms, 75 k-points, spin-polarised): 99 s on 16 vCPUs (AMD EPYC).", "Together these used 60 vCPU-minutes."]}}